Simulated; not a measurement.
{"formula": "La5Si3", "space_group": "I4/mcm", "property": "surface energy and work function", "of": {"face": "(0 0 1)", "terminations": ["Si, with 2 La at 1.44 Å beneath it as cut", "2 La, with LaSi2 at 2.07 Å beneath it as cut"]}, "method": {"name": "r²SCAN on a slab", "program": "dft", "known_error": "In our r²SCAN tests on four faces of Fe and Ni, work functions were 0.25 to 1.0 eV too low, and Fe's mean surface energy matched measurement; other magnets' are untested."}, "notes": ["Those differ slightly, which adds to the error of any difference between the runs, and can by itself fail a check.", "The slab was started in the crystal's magnetic order, and no other was tried at the face.", "The surface stress is rough: in our test on one face of a metal, it went from 0.8 to 1.9 N/m with the mesh and the thickness.", "The moments are sizes, for each element's outermost atoms, however deep those lie. Each is within a sphere whose radius is about 0.4 of its atom's shortest bond, so a change in that bond at the face changes the value by that alone.", "The cut breaks 18.6 La–La (3.31 to 4.08 Å) and 15.5 La–Si (3.29 to 3.51 Å) bonds per nm², for the two new faces together.", "The slab's two sides differ, so its energy and stress are their means, and any pair of numbers is in the order of the terminations.", "The slab is bare and stoichiometric. A learned potential (PET-OMat) chose its cut and starting positions, from which r²SCAN relaxed it, with its middle held. A reconstruction may have been missed, and no other thickness was tried.", "The remaining notes are on the crystal's structure and ground state.", "r²SCAN can give a metal moments that are too large, or that the real one lacks, and can choose the wrong order."], "caution": "The crystal's structure or ground state is in some doubt; see the notes after the results.", "structure": {"cell": {"a": 8.035, "c": 14.037}, "sites": [["La", "4c", 0, 0, 0], ["La", "16l", 0.1789, 0.6789, 0.1471], ["Si", "4a", 0, 0, 0.25], ["Si", "8h", 0.3887, 0.8887, 0]], "relaxed_in": "r²SCAN", "starting_structure": "a measured one from the Crystallography Open Database", "slab": {"atoms": 32, "thickness_A": 14.0, "surface_cell": {"a": 8.03, "b": 8.03, "gamma": 90.0}}}, "values": {"mean_surface_energy_J_per_m2": 0.81, "work_function_eV": [3.88, 2.94], "mean_tensile_surface_stress_averaged_over_directions_N_per_m": 0.4, "outer_atoms_move_out_from_slab_middle_A": [{"Si": -0.57}, {"La": -0.02}], "moment_within_spheres_of_topmost_atoms_μB": [{"La": 0.02}, {"La": 0.14}], "their_moment_within_spheres_in_the_crystal_μB": [{"La": 0.05}, {"La": 0.05}]}, "ground_state": {"method": "r²SCAN", "program": "dft", "energy_above_hull_meV_per_atom": 0, "magnetic_order": "ferromagnetic"}, "notes_on_the_results": {"notes": ["Another cut of this face gives 0.75 J/m².", "The remaining notes are on the crystal's structure and ground state.", "Learned potentials relaxed some other structures of this formula and put them higher, and DFT didn't calculate them, so one may still be lower."]}, "run_times": {"this_property": ["The learned potential PET-OMat, first guess at the structure, which DFT may not use (16 atoms): 8 s on 4 vCPUs (AMD EPYC).", "The learned potential PET-OMat, screening and relaxations of candidate slabs, 3 runs (at most 96 atoms): from 82 s (1 face) to 4.5 min (14 faces) on 16 vCPUs, summing to 7.4 min.", "r²SCAN relaxation in a fixed cell, 8 runs (spin-polarised, cell with vacuum): from 1.9 min (32 atoms, 25 k-points, 5 steps) to 11 min (64 atoms, 12 k-points, 7 steps) on 16 vCPUs (AMD EPYC), summing to 42 min.", "r²SCAN single point, 7 runs: from 39 s (16 atoms, 490 k-points) to 7.3 min (32 atoms, 42 k-points, spin-polarised, cell with vacuum) on 16 vCPUs (AMD EPYC), summing to 23 min.", "r²SCAN single point (64 atoms, 24 k-points, spin-polarised, cell with vacuum): 6.5 min on 32 vCPUs (AMD EPYC).", "r²SCAN single point, 3 runs (spin-polarised): from 30 min (48 atoms, 30 k-points, cell with vacuum) to 48 min (32 atoms, 240 k-points) on 16 vCPUs (AMD EPYC), summing to 2.1 h.", "r²SCAN single point (48 atoms, 30 k-points, spin-polarised, cell with vacuum): 88 min on 32 vCPUs (Intel Xeon).", "r²SCAN relaxation in a fixed cell, 2 runs (48 atoms, 16 k-points, spin-polarised, cell with vacuum): 80 min (8 steps) and 84 min (9 steps) on 16 vCPUs (AMD EPYC).", "r²SCAN relaxation in a fixed cell (48 atoms, 16 k-points, spin-polarised, cell with vacuum, 5 steps): 2.2 h on 32 vCPUs (AMD EPYC).", "r²SCAN relaxation in a fixed cell, with its SCF unconverged (48 atoms, 16 k-points, spin-polarised, cell with vacuum): 45 min on 16 vCPUs (AMD EPYC).", "r²SCAN single point, with its SCF unconverged (48 atoms, 30 k-points, spin-polarised, cell with vacuum): 92 min on 16 vCPUs (AMD EPYC).", "Together these used 254 vCPU-hours.", "These runs were for 6 cuts of its faces together."]}}